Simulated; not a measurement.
{"formula": "Fe4Ni7Ir", "space_group": "P-1", "property": "Bader charges", "method": {"name": "r²SCAN, with Bader's analysis of the density", "program": "our DFT code", "known_error": "In our tests on over 100 crystals, our DFT code's and VASP's mean charges of an element differed by 0.01 e in the median, and by about 0.3 e at most, in perchlorates, where our DFT code's match a calculation with all the electrons."}, "notes": ["Sites are numbered by element in the order of the structure's list, and are given only where an element's atoms differ by 0.05 e or more.", "A Bader charge is not an oxidation state: in a salt it's usually smaller, and in an alloy it also counts how the atoms share the space.", "Our own script averages the atoms' charges, and gives any maximum of the density on a bond between two like atoms of a non-metal or metalloid to those atoms.", "Electrons between the atoms, as in an electride, count as an atom's unless the density has a maximum there.", "The values leave out spin–orbit coupling.", "The remaining notes are on the crystal's structure and ground state.", "r²SCAN puts the magnetic metals Cr, Fe and Co too low in energy beside many of their compounds, so one that has been made can seem unstable, most of all where that element is among its competing phases.", "r²SCAN can give a metal moments that are too large, or that the real one lacks, and can choose the wrong order."], "structure": {"cell": {"a": 4.385, "b": 5.051, "c": 6.669, "alpha": 112.35, "beta": 90.57, "gamma": 90.2}, "sites": [["Fe", "2i", 0.1675, 0.5936, 0.6669], ["Fe", "2i", 0.3452, 0.6865, 0.3359], ["Ni", "1a", 0, 0, 0], ["Ni", "2i", 0.1647, 0.0805, 0.6625], ["Ni", "2i", 0.3339, 0.1754, 0.3351], ["Ni", "2i", 0.4941, 0.2445, 0.0025], ["Ir", "1c", 0, 0.5, 0]], "relaxed_in": "r²SCAN", "starting_structure": "a calculated one from the Alexandria database"}, "values": {"mean_charges_e": {"Fe": 0.41, "Ni": -0.12, "Ir": -0.82}, "charges_of_unlike_sites_e": {"Fe1": 0.38, "Fe2": 0.43, "Ni1": -0.02, "Ni2": -0.15, "Ni3": -0.22, "Ni4": -0.03}, "mean_basin_volumes_Å3": {"Fe": 10.5, "Ni": 11.1, "Ir": 16.8}}, "ground_state": {"method": "r²SCAN", "program": "our DFT code", "energy_above_hull_meV_per_atom": 80, "magnetic_order": "ferromagnetic"}, "run_times": {"this_property": ["Our DFT code, r²SCAN single point with Bader charges (12 atoms, 672 k-points, spin-polarised): 2.8 min on 16 vCPUs (AMD EPYC)."]}}